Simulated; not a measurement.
{"material": "amorphous Si₀.₉Al₀.₁O₁.₉₅ on 4H-SiC", "family": "amorphous insulators on GaN and silicon carbide", "design": {"channel": "4H-SiC", "host": "Si", "guest": "Al", "share": 0.1, "nitrogen": 0}, "what": "one periodic stack of amorphous Si₀.₉Al₀.₁O₁.₉₅ and 4H-SiC(0001), with two interfaces", "formula": "Al4C120H24O84Si153", "method": "Quenched from the melt with the learned potential PET-MAD, and partly relaxed in r²SCAN with the channel's inner planes held. The barriers use this stack's line-up, HSE06 edges for the channel, and dielectric-dependent PBE0 edges for the vibrating glass. The channel is two mirrored halves, whose backs are capped with hydrogen and face each other across a gap.", "check_against_measurements": {"summary": "Barriers for holes were compared with 18 photoemission values from three groups, mostly of simple oxides on GaN. A change of insulator within one group's values was 0.63 eV off, against 1.03 eV for predicting no change, but among the metal oxides alone it was hardly better than predicting no change. Barriers for electrons failed the same check (1.6 eV off, no better than no change), and oxynitrides, the interface's own dipole and the other properties are unchecked.", "properties": {"barrier for holes": {"bar": "missed, with an error in a change of 0.63 eV, where 0.5 was allowed and predicting no change gives 1.03", "least_change_taken_as_resolved": "0.65 eV"}}, "failed": {"barrier for electrons": "an error in a change of 1.63 eV, against a bar of 0.50 and 1.60 for predicting no change"}}, "known_limit": "Against 12 measured cases on GaN and SiC, ten of this method's conduction edges were within about 0.8 eV, as often high as low. MgO's was about 3 eV too low, and that of an oxide of Al and Ti 1.5 eV too high. So a change in the barrier for electrons between insulators was no better than predicting none.", "caveats": ["By our own rule, a cell is partly crystallised if its cations' strongest Bragg peak is over half a perfect crystal's. Glassy ones have 0.15 to 0.4 of it, and some lie between.", "The hybrid's gaps of these glasses can miss those of real films by about 2 eV either way. Silica's is 9.9 eV against a measured 8.9 (Afanas'ev and Stesmans, 2000), and MgO's barriers on GaN are 2.3 eV for holes and 0.1 for electrons, against a measured 1.2 and 2.8 (Supardan and colleagues, 2019)."], "against_photoemission": "This very pair wasn't compared. In the check's SiO₂ on 4H-SiC, the insulator's conduction edge over the channel's valence edge is 0.13 eV above one group's measured value, and the barrier for holes is 0.88 eV above one group's measured value. This design may miss by another amount.", "quench_ps": 13.8, "partly_crystallised": false, "strongest_bragg_peak_of_the_cations": 0.236, "barriers_ev": {"electrons": 2.399, "holes": 3.783}, "r2scan_gap_at_one_k_point_ev": 1.674, "largest_force_left_ev_angstrom": 0.086, "structure_from_learned_potential": {"lattice_angstrom": [[9.228, 5.328, 0.0], [-9.228, 5.328, 0.0], [0.0, 0.0, 46.686]], "sites_fractional": [["Si", 0.0043, 0.5053, 0.5863], ["Si", 0.1688, 0.8347, 0.5855], ["Si", 0.9997, 0.9977, 0.5878], ["Si", 0.1647, 0.327, 0.5899], ["Si", 0.3305, 0.6686, 0.5861], ["Si", 0.3345, 0.1692, 0.5867], ["Si", 0.506, 0.5142, 0.5896], ["Si", 0.6668, 0.839, 0.5861], ["Si", 0.5007, 0.004, 0.5868], ["Si", 0.6637, 0.3347, 0.5869], ["Si", 0.8364, 0.6666, 0.5855], ["Si", 0.8371, 0.1812, 0.5883], ["C", 0.1671, 0.6694, 0.5715], ["C", 0.3346, 0.0032, 0.573], ["C", 0.1659, 0.1645, 0.5744], ["C", 0.3322, 0.4993, 0.5758], ["C", 0.4986, 0.8361, 0.5734], ["C", 0.4996, 0.341, 0.5744], ["C", 0.6701, 0.6725, 0.5732], ["C", 0.8365, 0.0082, 0.5754], ["C", 0.6674, 0.1695, 0.5734], ["C", 0.8328, 0.4975, 0.5735], ["C", 0.002, 0.8358, 0.573], ["C", 0.0058, 0.3382, 0.574], ["Si", 0.1666, 0.6669, 0.5322], ["Si", 0.3335, 0.0005, 0.5328], ["Si", 0.1664, 0.1661, 0.5335], ["Si", 0.3327, 0.499, 0.5341], ["Si", 0.4994, 0.8339, 0.533], ["Si", 0.4999, 0.3354, 0.5336], ["Si", 0.6667, 0.6671, 0.5331], ["Si", 0.8342, 0.002, 0.5338], ["Si", 0.667, 0.1672, 0.5331], ["Si", 0.8329, 0.4989, 0.533], ["Si", 0.0005, 0.8342, 0.5328], ["Si", 0.0014, 0.3342, 0.5335], ["C", 0.1667, 0.5, 0.5197], ["C", 0.3333, 0.8333, 0.5197], ["C", 0.1667, 1.0, 0.5197], ["C", 0.3333, 0.3333, 0.5197], ["C", 0.5, 0.6667, 0.5197], ["C", 0.5, 0.1667, 0.5197], ["C", 0.6667, 0.5, 0.5197], ["C", 0.8333, 0.8333, 0.5197], ["C", 0.6667, 1.0, 0.5197], ["C", 0.8333, 0.3333, 0.5197], ["C", 0.0, 0.6667, 0.5197], ["C", 0.0, 0.1667, 0.5197], ["Si", 0.1667, 0.5, 0.4791], ["Si", 0.3333, 0.8333, 0.4791], ["Si", 0.1667, 1.0, 0.4791], ["Si", 0.3333, 0.3333, 0.4791], ["Si", 0.5, 0.6667, 0.4791], ["Si", 0.5, 0.1667, 0.4791], ["Si", 0.6667, 0.5, 0.4791], ["Si", 0.8333, 0.8333, 0.4791], ["Si", 0.6667, 1.0, 0.4791], ["Si", 0.8333, 0.3333, 0.4791], ["Si", 0.0, 0.6667, 0.4791], ["Si", 0.0, 0.1667, 0.4791], ["C", 0.1667, 0.6667, 0.4656], ["C", 0.3333, 0.0, 0.4656], ["C", 0.1667, 0.1667, 0.4656], ["C", 0.3333, 0.5, 0.4656], ["C", 0.5, 0.8333, 0.4656], ["C", 0.5, 0.3333, 0.4656], ["C", 0.6667, 0.6667, 0.4656], ["C", 0.8333, 0.0, 0.4656], ["C", 0.6667, 0.1667, 0.4656], ["C", 0.8333, 0.5, 0.4656], ["C", 0.0, 0.8333, 0.4656], ["C", 0.0, 0.3333, 0.4656], ["Si", 0.1667, 0.6667, 0.4252], ["Si", 0.3333, 0.0, 0.4252], ["Si", 0.1667, 0.1667, 0.4252], ["Si", 0.3333, 0.5, 0.4252], ["Si", 0.5, 0.8333, 0.4252], ["Si", 0.5, 0.3333, 0.4252], ["Si", 0.6667, 0.6667, 0.4252], ["Si", 0.8333, 0.0, 0.4252], ["Si", 0.6667, 0.1667, 0.4252], ["Si", 0.8333, 0.5, 0.4252], ["Si", 0.0, 0.8333, 0.4252], ["Si", 0.0, 0.3333, 0.4252], ["C", 1.0, 0.5, 0.4118], ["C", 0.1667, 0.8333, 0.4118], ["C", 0.0, 0.0, 0.4118], ["C", 0.1667, 0.3333, 0.4118], ["C", 0.3333, 0.6667, 0.4118], ["C", 0.3333, 0.1667, 0.4118], ["C", 0.5, 0.5, 0.4118], ["C", 0.6667, 0.8333, 0.4118], ["C", 0.5, 1.0, 0.4118], ["C", 0.6667, 0.3333, 0.4118], ["C", 0.8333, 0.6667, 0.4118], ["C", 0.8333, 0.1667, 0.4118], ["Si", 1.0, 0.5, 0.3713], ["Si", 0.1667, 0.8333, 0.3713], ["Si", 0.0, 0.0, 0.3713], ["Si", 0.1667, 0.3333, 0.3713], ["Si", 0.3333, 0.6667, 0.3713], ["Si", 0.3333, 0.1667, 0.3713], ["Si", 0.5, 0.5, 0.3713], ["Si", 0.6667, 0.8333, 0.3713], ["Si", 0.5, 1.0, 0.3713], ["Si", 0.6667, 0.3333, 0.3713], ["Si", 0.8333, 0.6667, 0.3713], ["Si", 0.8333, 0.1667, 0.3713], ["C", 0.1667, 0.6667, 0.3578], ["C", 0.3333, 0.0, 0.3578], ["C", 0.1667, 0.1667, 0.3578], ["C", 0.3333, 0.5, 0.3578], ["C", 0.5, 0.8333, 0.3578], ["C", 0.5, 0.3333, 0.3578], ["C", 0.6667, 0.6667, 0.3578], ["C", 0.8333, 0.0, 0.3578], ["C", 0.6667, 0.1667, 0.3578], ["C", 0.8333, 0.5, 0.3578], ["C", 0.0, 0.8333, 0.3578], ["C", 0.0, 0.3333, 0.3578], ["H", 0.1667, 0.6667, 0.3348], ["H", 0.3333, 0.0, 0.3348], ["H", 0.1667, 0.1667, 0.3348], ["H", 0.3333, 0.5, 0.3348], ["H", 0.5, 0.8333, 0.3348], ["H", 0.5, 0.3333, 0.3348], ["H", 0.6667, 0.6667, 0.3348], ["H", 0.8333, 0.0, 0.3348], ["H", 0.6667, 0.1667, 0.3348], ["H", 0.8333, 0.5, 0.3348], ["H", 0.0, 0.8333, 0.3348], ["H", 0.0, 0.3333, 0.3348], ["Si", 0.0008, 0.5044, 0.997], ["Si", 0.1691, 0.8445, 0.9986], ["Si", 0.9936, 0.0028, 0.9987], ["Si", 0.1635, 0.3357, 0.0067], ["Si", 0.3301, 0.6718, 0.9963], ["Si", 0.336, 0.1741, 0.0021], ["Si", 0.5025, 0.5038, 0.0004], ["Si", 0.666, 0.8397, 0.9993], ["Si", 0.5024, 0.0019, 0.0019], ["Si", 0.6609, 0.3303, 0.9994], ["Si", 0.8316, 0.6674, 0.9995], ["Si", 0.831, 0.1691, 0.0016], ["C", 0.1678, 0.6745, 0.0116], ["C", 0.336, 0.0058, 0.0137], ["C", 0.1638, 0.1673, 0.0133], ["C", 0.3321, 0.5044, 0.0117], ["C", 0.4964, 0.831, 0.0133], ["C", 0.5012, 0.3389, 0.0147], ["C", 0.6665, 0.6723, 0.0129], ["C", 0.8317, 0.0023, 0.0142], ["C", 0.6662, 0.1697, 0.0149], ["C", 0.8301, 0.4991, 0.0121], ["C", 0.9991, 0.8378, 0.0123], ["C", 0.9979, 0.3352, 0.0139], ["Si", 0.1672, 0.6689, 0.0527], ["Si", 0.3339, 0.0004, 0.0541], ["Si", 0.1655, 0.1658, 0.0546], ["Si", 0.3336, 0.502, 0.054], ["Si", 0.4988, 0.8323, 0.0537], ["Si", 0.5014, 0.3346, 0.0545], ["Si", 0.6671, 0.668, 0.0536], ["Si", 0.8327, 0.9995, 0.0541], ["Si", 0.6666, 0.1675, 0.0545], ["Si", 0.8329, 0.4998, 0.053], ["Si", 0.9995, 0.8336, 0.0533], ["Si", 0.9991, 0.3338, 0.0546], ["C", 0.1667, 0.5, 0.0673], ["C", 0.3333, 0.8333, 0.0673], ["C", 0.1667, 1.0, 0.0673], ["C", 0.3333, 0.3333, 0.0673], ["C", 0.5, 0.6667, 0.0673], ["C", 0.5, 0.1667, 0.0673], ["C", 0.6667, 0.5, 0.0673], ["C", 0.8333, 0.8333, 0.0673], ["C", 0.6667, 1.0, 0.0673], ["C", 0.8333, 0.3333, 0.0673], ["C", 0.0, 0.6667, 0.0673], ["C", 0.0, 0.1667, 0.0673], ["Si", 0.1667, 0.5, 0.1079], ["Si", 0.3333, 0.8333, 0.1079], ["Si", 0.1667, 1.0, 0.1079], ["Si", 0.3333, 0.3333, 0.1079], ["Si", 0.5, 0.6667, 0.1079], ["Si", 0.5, 0.1667, 0.1079], ["Si", 0.6667, 0.5, 0.1079], ["Si", 0.8333, 0.8333, 0.1079], ["Si", 0.6667, 1.0, 0.1079], ["Si", 0.8333, 0.3333, 0.1079], ["Si", 0.0, 0.6667, 0.1079], ["Si", 0.0, 0.1667, 0.1079], ["C", 0.1667, 0.6667, 0.1214], ["C", 0.3333, 0.0, 0.1214], ["C", 0.1667, 0.1667, 0.1214], ["C", 0.3333, 0.5, 0.1214], ["C", 0.5, 0.8333, 0.1214], ["C", 0.5, 0.3333, 0.1214], ["C", 0.6667, 0.6667, 0.1214], ["C", 0.8333, 0.0, 0.1214], ["C", 0.6667, 0.1667, 0.1214], ["C", 0.8333, 0.5, 0.1214], ["C", 0.0, 0.8333, 0.1214], ["C", 0.0, 0.3333, 0.1214], ["Si", 0.1667, 0.6667, 0.1618], ["Si", 0.3333, 0.0, 0.1618], ["Si", 0.1667, 0.1667, 0.1618], ["Si", 0.3333, 0.5, 0.1618], ["Si", 0.5, 0.8333, 0.1618], ["Si", 0.5, 0.3333, 0.1618], ["Si", 0.6667, 0.6667, 0.1618], ["Si", 0.8333, 0.0, 0.1618], ["Si", 0.6667, 0.1667, 0.1618], ["Si", 0.8333, 0.5, 0.1618], ["Si", 0.0, 0.8333, 0.1618], ["Si", 0.0, 0.3333, 0.1618], ["C", 1.0, 0.5, 0.1752], ["C", 0.1667, 0.8333, 0.1752], ["C", 0.0, 0.0, 0.1752], ["C", 0.1667, 0.3333, 0.1752], ["C", 0.3333, 0.6667, 0.1752], ["C", 0.3333, 0.1667, 0.1752], ["C", 0.5, 0.5, 0.1752], ["C", 0.6667, 0.8333, 0.1752], ["C", 0.5, 1.0, 0.1752], ["C", 0.6667, 0.3333, 0.1752], ["C", 0.8333, 0.6667, 0.1752], ["C", 0.8333, 0.1667, 0.1752], ["Si", 1.0, 0.5, 0.2157], ["Si", 0.1667, 0.8333, 0.2157], ["Si", 0.0, 0.0, 0.2157], ["Si", 0.1667, 0.3333, 0.2157], ["Si", 0.3333, 0.6667, 0.2157], ["Si", 0.3333, 0.1667, 0.2157], ["Si", 0.5, 0.5, 0.2157], ["Si", 0.6667, 0.8333, 0.2157], ["Si", 0.5, 1.0, 0.2157], ["Si", 0.6667, 0.3333, 0.2157], ["Si", 0.8333, 0.6667, 0.2157], ["Si", 0.8333, 0.1667, 0.2157], ["C", 0.1667, 0.6667, 0.2292], ["C", 0.3333, 0.0, 0.2292], ["C", 0.1667, 0.1667, 0.2292], ["C", 0.3333, 0.5, 0.2292], ["C", 0.5, 0.8333, 0.2292], ["C", 0.5, 0.3333, 0.2292], ["C", 0.6667, 0.6667, 0.2292], ["C", 0.8333, 0.0, 0.2292], ["C", 0.6667, 0.1667, 0.2292], ["C", 0.8333, 0.5, 0.2292], ["C", 0.0, 0.8333, 0.2292], ["C", 0.0, 0.3333, 0.2292], ["H", 0.1667, 0.6667, 0.2522], ["H", 0.3333, 0.0, 0.2522], ["H", 0.1667, 0.1667, 0.2522], ["H", 0.3333, 0.5, 0.2522], ["H", 0.5, 0.8333, 0.2522], ["H", 0.5, 0.3333, 0.2522], ["H", 0.6667, 0.6667, 0.2522], ["H", 0.8333, 0.0, 0.2522], ["H", 0.6667, 0.1667, 0.2522], ["H", 0.8333, 0.5, 0.2522], ["H", 0.0, 0.8333, 0.2522], ["H", 0.0, 0.3333, 0.2522], ["O", 0.5078, 0.5055, 0.9661], ["Si", 0.4731, 0.2255, 0.9454], ["O", 0.7367, 0.72, 0.7593], ["O", 0.5162, 0.4483, 0.7531], ["O", 0.1467, 0.2858, 0.6243], ["O", 0.1434, 0.1943, 0.7983], ["O", 0.5285, 0.6041, 0.7996], ["O", 0.6712, 0.8705, 0.9642], ["O", 0.8731, 0.5192, 0.8308], ["O", 0.492, 0.661, 0.8556], ["O", 0.47, 0.6875, 0.7511], ["O", 0.6226, 0.2978, 0.9647], ["Si", 0.0313, 0.5809, 0.8429], ["Si", 0.0748, 0.6588, 0.906], ["O", 0.1599, 0.0533, 0.9234], ["O", 0.5704, 0.2315, 0.8374], ["O", 0.3174, 0.4164, 0.8313], ["O", 0.9143, 0.5985, 0.9196], ["Al", 0.9027, 0.7996, 0.644], ["Si", 0.486, 0.5435, 0.8332], ["O", 0.1686, 0.1867, 0.7419], ["Si", 0.5703, 0.0975, 0.7465], ["O", 0.8516, 0.6655, 0.6194], ["Si", 0.6332, 0.2405, 0.6903], ["O", 0.5248, 0.0023, 0.9674], ["O", 0.0354, 0.8288, 0.6687], ["Si", 0.4069, 0.1518, 0.8265], ["Si", 0.953, 0.2727, 0.8454], ["Al", 0.4375, 0.6349, 0.6981], ["O", 0.9546, 0.4275, 0.7678], ["Si", 0.0372, 0.581, 0.7503], ["O", 0.1625, 0.7015, 0.823], ["Si", 0.3811, 0.7679, 0.7651], ["O", 0.4096, 0.7902, 0.7989], ["O", 0.3124, 0.6736, 0.6208], ["O", 0.7031, 0.1638, 0.7687], ["O", 0.5582, 0.5807, 0.7071], ["O", 0.6599, 0.6087, 0.9191], ["O", 0.7425, 0.7462, 0.6614], ["Si", 0.53, 0.4272, 0.7161], ["O", 0.9865, 0.0204, 0.9643], ["O", 0.1198, 0.0983, 0.6844], ["O", 0.2586, 0.5427, 0.7054], ["O", 0.6778, 0.0559, 0.9194], ["Al", 0.6893, 0.4156, 0.8275], ["O", 0.6345, 0.3138, 0.6218], ["O", 0.1903, 0.8264, 0.9125], ["O", 0.6783, 0.9157, 0.8756], ["O", 0.0384, 0.3951, 0.6699], ["O", 0.4863, 0.7166, 0.6659], ["Si", 0.5031, 0.4938, 0.9313], ["Si", 0.5683, 0.6255, 0.7667], ["O", 0.8134, 0.1556, 0.9671], ["Si", 0.9926, 0.0026, 0.9293], ["O", 0.6206, 0.1227, 0.7134], ["O", 0.991, 0.9461, 0.7709], ["Si", 0.3298, 0.8301, 0.8247], ["Si", 0.7831, 0.0631, 0.8932], ["O", 0.4943, 0.1975, 0.7505], ["O", 0.1723, 0.8184, 0.6207], ["O", 0.9075, 0.1217, 0.6639], ["Si", 0.1712, 0.6754, 0.6341], ["Si", 0.3226, 0.6324, 0.9264], ["O", 0.028, 0.5319, 0.6211], ["Si", 0.0599, 0.1215, 0.7695], ["O", 0.1829, 0.8827, 0.9646], ["Si", 0.4944, 0.1681, 0.6346], ["O", 0.5235, 0.5561, 0.6243], ["Si", 0.599, 0.7094, 0.644], ["Si", 0.0664, 0.9192, 0.6965], ["O", 0.6483, 0.3843, 0.7067], ["Si", 0.2318, 0.1574, 0.7133], ["Si", 0.5062, 0.7969, 0.8735], ["O", 0.4119, 0.8499, 0.8548], ["O", 0.4572, 0.9265, 0.7501], ["O", 0.9266, 0.0809, 0.9099], ["O", 0.9691, 0.6861, 0.7572], ["O", 0.8473, 0.229, 0.622], ["O", 0.8228, 0.6676, 0.9653], ["O", 0.2792, 0.1584, 0.8446], ["O", 0.4807, 0.3386, 0.9221], ["O", 0.3475, 0.1637, 0.6223], ["O", 0.4095, 0.0719, 0.9293], ["Si", 0.2037, 0.2445, 0.8308], ["O", 0.0582, 0.2042, 0.8485], ["O", 0.3751, 0.3017, 0.7048], ["Si", 0.1194, 0.536, 0.6902], ["O", 0.4989, 0.0271, 0.6219], ["O", 0.3657, 0.5073, 0.9221], ["O", 0.3411, 0.6759, 0.9611], ["O", 0.2184, 0.9966, 0.7152], ["O", 0.5997, 0.4977, 0.8423], ["O", 0.8349, 0.1973, 0.871], ["Si", 0.5295, 0.3202, 0.7747], ["Si", 0.9096, 0.7979, 0.7522], ["O", 0.4406, 0.763, 0.906], ["O", 0.9975, 0.9809, 0.6245], ["O", 0.3452, 0.9849, 0.817], ["O", 0.0123, 0.4918, 0.9642], ["O", 0.1613, 0.5748, 0.9145], ["O", 0.9333, 0.8501, 0.7188], ["O", 0.7705, 0.2833, 0.6711], ["O", 0.2108, 0.6722, 0.7578], ["O", 0.0508, 0.6621, 0.8725], ["O", 0.8774, 0.2457, 0.8136], ["Al", 0.0617, 0.1378, 0.6483], ["O", 0.9021, 0.8363, 0.9203], ["Si", 0.2367, 0.9607, 0.9329], ["Si", 0.671, 0.0186, 0.9527], ["Si", 0.8919, 0.2588, 0.6561], ["O", 0.0215, 0.5465, 0.716], ["O", 0.3412, 0.1927, 0.9679], ["O", 0.4928, 0.1717, 0.6691], ["O", 0.0563, 0.4447, 0.8491], ["Si", 0.8236, 0.6719, 0.9307], ["O", 0.6544, 0.8407, 0.6206], ["Si", 0.8715, 0.2592, 0.7791], ["O", 0.6817, 0.4126, 0.789], ["O", 0.1732, 0.6736, 0.6684], ["O", 0.4033, 0.2414, 0.7974], ["O", 0.9421, 0.1714, 0.764]]}, "structure_after_r2scan": {"lattice_angstrom": [[9.228, 5.328, 0.0], [-9.228, 5.328, 0.0], [0.0, 0.0, 46.686]], "sites_fractional": [["Si", 0.0034, 0.5024, 0.5863], ["Si", 0.1687, 0.8314, 0.5857], ["Si", 0.9993, 0.9937, 0.5877], ["Si", 0.164, 0.3231, 0.5902], ["Si", 0.3302, 0.6653, 0.5861], ["Si", 0.3342, 0.1659, 0.5868], ["Si", 0.5054, 0.5099, 0.5891], ["Si", 0.6659, 0.8351, 0.586], ["Si", 0.5003, 0.0008, 0.5864], ["Si", 0.6634, 0.3314, 0.587], ["Si", 0.8349, 0.6634, 0.5852], ["Si", 0.8362, 0.1764, 0.5881], ["C", 0.1669, 0.6666, 0.5715], ["C", 0.3339, 0.0002, 0.573], ["C", 0.1656, 0.1614, 0.5745], ["C", 0.3316, 0.4962, 0.5759], ["C", 0.4984, 0.8333, 0.5735], ["C", 0.4994, 0.3381, 0.5745], ["C", 0.6693, 0.6696, 0.5729], ["C", 0.8359, 0.0046, 0.5755], ["C", 0.6673, 0.1669, 0.5733], ["C", 0.8322, 0.4948, 0.5735], ["C", 0.0017, 0.8326, 0.573], ["C", 0.0051, 0.3352, 0.5743], ["Si", 0.1666, 0.6665, 0.5322], ["Si", 0.3332, 0.9998, 0.5329], ["Si", 0.1664, 0.1655, 0.5335], ["Si", 0.3324, 0.4983, 0.5341], ["Si", 0.4993, 0.8334, 0.533], ["Si", 0.4998, 0.3348, 0.5336], ["Si", 0.6666, 0.6666, 0.533], ["Si", 0.8341, 0.0012, 0.5338], ["Si", 0.6671, 0.1668, 0.5331], ["Si", 0.8327, 0.4981, 0.533], ["Si", 0.0006, 0.8337, 0.5328], ["Si", 0.0015, 0.3338, 0.5336], ["C", 0.1667, 0.5, 0.5197], ["C", 0.3333, 0.8333, 0.5197], ["C", 0.1667, 1.0, 0.5197], ["C", 0.3333, 0.3333, 0.5197], ["C", 0.5, 0.6667, 0.5197], ["C", 0.5, 0.1667, 0.5197], ["C", 0.6667, 0.5, 0.5197], ["C", 0.8333, 0.8333, 0.5197], ["C", 0.6667, 1.0, 0.5197], ["C", 0.8333, 0.3333, 0.5197], ["C", 0.0, 0.6667, 0.5197], ["C", 0.0, 0.1667, 0.5197], ["Si", 0.1667, 0.5, 0.4791], ["Si", 0.3333, 0.8333, 0.4791], ["Si", 0.1667, 1.0, 0.4791], ["Si", 0.3333, 0.3333, 0.4791], ["Si", 0.5, 0.6667, 0.4791], ["Si", 0.5, 0.1667, 0.4791], ["Si", 0.6667, 0.5, 0.4791], ["Si", 0.8333, 0.8333, 0.4791], ["Si", 0.6667, 1.0, 0.4791], ["Si", 0.8333, 0.3333, 0.4791], ["Si", 0.0, 0.6667, 0.4791], ["Si", 0.0, 0.1667, 0.4791], ["C", 0.1667, 0.6667, 0.4656], ["C", 0.3333, 0.0, 0.4656], ["C", 0.1667, 0.1667, 0.4656], ["C", 0.3333, 0.5, 0.4656], ["C", 0.5, 0.8333, 0.4656], ["C", 0.5, 0.3333, 0.4656], ["C", 0.6667, 0.6667, 0.4656], ["C", 0.8333, 0.0, 0.4656], ["C", 0.6667, 0.1667, 0.4656], ["C", 0.8333, 0.5, 0.4656], ["C", 0.0, 0.8333, 0.4656], ["C", 0.0, 0.3333, 0.4656], ["Si", 0.1667, 0.6667, 0.4252], ["Si", 0.3333, 0.0, 0.4252], ["Si", 0.1667, 0.1667, 0.4252], ["Si", 0.3333, 0.5, 0.4252], ["Si", 0.5, 0.8333, 0.4252], ["Si", 0.5, 0.3333, 0.4252], ["Si", 0.6667, 0.6667, 0.4252], ["Si", 0.8333, 0.0, 0.4252], ["Si", 0.6667, 0.1667, 0.4252], ["Si", 0.8333, 0.5, 0.4252], ["Si", 0.0, 0.8333, 0.4252], ["Si", 0.0, 0.3333, 0.4252], ["C", 1.0, 0.5, 0.4118], ["C", 0.1667, 0.8333, 0.4118], ["C", 0.0, 0.0, 0.4118], ["C", 0.1667, 0.3333, 0.4118], ["C", 0.3333, 0.6667, 0.4118], ["C", 0.3333, 0.1667, 0.4118], ["C", 0.5, 0.5, 0.4118], ["C", 0.6667, 0.8333, 0.4118], ["C", 0.5, 1.0, 0.4118], ["C", 0.6667, 0.3333, 0.4118], ["C", 0.8333, 0.6667, 0.4118], ["C", 0.8333, 0.1667, 0.4118], ["Si", 1.0, 0.5, 0.3713], ["Si", 0.1667, 0.8333, 0.3713], ["Si", 0.0, 0.0, 0.3713], ["Si", 0.1667, 0.3333, 0.3713], ["Si", 0.3333, 0.6667, 0.3713], ["Si", 0.3333, 0.1667, 0.3713], ["Si", 0.5, 0.5, 0.3713], ["Si", 0.6667, 0.8333, 0.3713], ["Si", 0.5, 1.0, 0.3713], ["Si", 0.6667, 0.3333, 0.3713], ["Si", 0.8333, 0.6667, 0.3713], ["Si", 0.8333, 0.1667, 0.3713], ["C", 0.1667, 0.6667, 0.3578], ["C", 0.3333, 0.0, 0.3578], ["C", 0.1667, 0.1667, 0.3578], ["C", 0.3333, 0.5, 0.3578], ["C", 0.5, 0.8333, 0.3578], ["C", 0.5, 0.3333, 0.3578], ["C", 0.6667, 0.6667, 0.3578], ["C", 0.8333, 0.0, 0.3578], ["C", 0.6667, 0.1667, 0.3578], ["C", 0.8333, 0.5, 0.3578], ["C", 0.0, 0.8333, 0.3578], ["C", 0.0, 0.3333, 0.3578], ["H", 0.1667, 0.6667, 0.3348], ["H", 0.3333, 0.0, 0.3348], ["H", 0.1667, 0.1667, 0.3348], ["H", 0.3333, 0.5, 0.3348], ["H", 0.5, 0.8333, 0.3348], ["H", 0.5, 0.3333, 0.3348], ["H", 0.6667, 0.6667, 0.3348], ["H", 0.8333, 0.0, 0.3348], ["H", 0.6667, 0.1667, 0.3348], ["H", 0.8333, 0.5, 0.3348], ["H", 0.0, 0.8333, 0.3348], ["H", 0.0, 0.3333, 0.3348], ["Si", 0.0001, 0.5015, 0.9971], ["Si", 0.1689, 0.8404, 0.9985], ["Si", 0.994, 0.9996, 0.9988], ["Si", 0.1639, 0.3335, 0.0066], ["Si", 0.3307, 0.668, 0.9968], ["Si", 0.3356, 0.1707, 0.0019], ["Si", 0.5024, 0.5002, 0.0005], ["Si", 0.6661, 0.8364, 0.9995], ["Si", 0.5024, 0.9991, 0.0018], ["Si", 0.6605, 0.3271, 0.9993], ["Si", 0.8314, 0.6643, 0.9996], ["Si", 0.8311, 0.1664, 0.0012], ["C", 0.1677, 0.6712, 0.0115], ["C", 0.3355, 0.0027, 0.0136], ["C", 0.1638, 0.1651, 0.0131], ["C", 0.3329, 0.5019, 0.0121], ["C", 0.4966, 0.8288, 0.0134], ["C", 0.5005, 0.3356, 0.0147], ["C", 0.6665, 0.6694, 0.0128], ["C", 0.8323, 0.0001, 0.0141], ["C", 0.6666, 0.1675, 0.0147], ["C", 0.8297, 0.4968, 0.0122], ["C", 0.9992, 0.8348, 0.0121], ["C", 0.998, 0.3332, 0.0136], ["Si", 0.1672, 0.6682, 0.0526], ["Si", 0.3341, 0.9999, 0.0539], ["Si", 0.1655, 0.1656, 0.0545], ["Si", 0.3335, 0.5011, 0.0541], ["Si", 0.4987, 0.8318, 0.0537], ["Si", 0.5013, 0.334, 0.0543], ["Si", 0.667, 0.6674, 0.0535], ["Si", 0.8327, 0.9991, 0.054], ["Si", 0.6667, 0.1671, 0.0543], ["Si", 0.8325, 0.4991, 0.053], ["Si", 0.9995, 0.833, 0.0532], ["Si", 0.999, 0.3331, 0.0544], ["C", 0.1667, 0.5, 0.0673], ["C", 0.3333, 0.8333, 0.0673], ["C", 0.1667, 1.0, 0.0673], ["C", 0.3333, 0.3333, 0.0673], ["C", 0.5, 0.6667, 0.0673], ["C", 0.5, 0.1667, 0.0673], ["C", 0.6667, 0.5, 0.0673], ["C", 0.8333, 0.8333, 0.0673], ["C", 0.6667, 1.0, 0.0673], ["C", 0.8333, 0.3333, 0.0673], ["C", 0.0, 0.6667, 0.0673], ["C", 0.0, 0.1667, 0.0673], ["Si", 0.1667, 0.5, 0.1079], ["Si", 0.3333, 0.8333, 0.1079], ["Si", 0.1667, 1.0, 0.1079], ["Si", 0.3333, 0.3333, 0.1079], ["Si", 0.5, 0.6667, 0.1079], ["Si", 0.5, 0.1667, 0.1079], ["Si", 0.6667, 0.5, 0.1079], ["Si", 0.8333, 0.8333, 0.1079], ["Si", 0.6667, 1.0, 0.1079], ["Si", 0.8333, 0.3333, 0.1079], ["Si", 0.0, 0.6667, 0.1079], ["Si", 0.0, 0.1667, 0.1079], ["C", 0.1667, 0.6667, 0.1214], ["C", 0.3333, 0.0, 0.1214], ["C", 0.1667, 0.1667, 0.1214], ["C", 0.3333, 0.5, 0.1214], ["C", 0.5, 0.8333, 0.1214], ["C", 0.5, 0.3333, 0.1214], ["C", 0.6667, 0.6667, 0.1214], ["C", 0.8333, 0.0, 0.1214], ["C", 0.6667, 0.1667, 0.1214], ["C", 0.8333, 0.5, 0.1214], ["C", 0.0, 0.8333, 0.1214], ["C", 0.0, 0.3333, 0.1214], ["Si", 0.1667, 0.6667, 0.1618], ["Si", 0.3333, 0.0, 0.1618], ["Si", 0.1667, 0.1667, 0.1618], ["Si", 0.3333, 0.5, 0.1618], ["Si", 0.5, 0.8333, 0.1618], ["Si", 0.5, 0.3333, 0.1618], ["Si", 0.6667, 0.6667, 0.1618], ["Si", 0.8333, 0.0, 0.1618], ["Si", 0.6667, 0.1667, 0.1618], ["Si", 0.8333, 0.5, 0.1618], ["Si", 0.0, 0.8333, 0.1618], ["Si", 0.0, 0.3333, 0.1618], ["C", 1.0, 0.5, 0.1752], ["C", 0.1667, 0.8333, 0.1752], ["C", 0.0, 0.0, 0.1752], ["C", 0.1667, 0.3333, 0.1752], ["C", 0.3333, 0.6667, 0.1752], ["C", 0.3333, 0.1667, 0.1752], ["C", 0.5, 0.5, 0.1752], ["C", 0.6667, 0.8333, 0.1752], ["C", 0.5, 1.0, 0.1752], ["C", 0.6667, 0.3333, 0.1752], ["C", 0.8333, 0.6667, 0.1752], ["C", 0.8333, 0.1667, 0.1752], ["Si", 1.0, 0.5, 0.2157], ["Si", 0.1667, 0.8333, 0.2157], ["Si", 0.0, 0.0, 0.2157], ["Si", 0.1667, 0.3333, 0.2157], ["Si", 0.3333, 0.6667, 0.2157], ["Si", 0.3333, 0.1667, 0.2157], ["Si", 0.5, 0.5, 0.2157], ["Si", 0.6667, 0.8333, 0.2157], ["Si", 0.5, 1.0, 0.2157], ["Si", 0.6667, 0.3333, 0.2157], ["Si", 0.8333, 0.6667, 0.2157], ["Si", 0.8333, 0.1667, 0.2157], ["C", 0.1667, 0.6667, 0.2292], ["C", 0.3333, 0.0, 0.2292], ["C", 0.1667, 0.1667, 0.2292], ["C", 0.3333, 0.5, 0.2292], ["C", 0.5, 0.8333, 0.2292], ["C", 0.5, 0.3333, 0.2292], ["C", 0.6667, 0.6667, 0.2292], ["C", 0.8333, 0.0, 0.2292], ["C", 0.6667, 0.1667, 0.2292], ["C", 0.8333, 0.5, 0.2292], ["C", 0.0, 0.8333, 0.2292], ["C", 0.0, 0.3333, 0.2292], ["H", 0.1667, 0.6667, 0.2522], ["H", 0.3333, 0.0, 0.2522], ["H", 0.1667, 0.1667, 0.2522], ["H", 0.3333, 0.5, 0.2522], ["H", 0.5, 0.8333, 0.2522], ["H", 0.5, 0.3333, 0.2522], ["H", 0.6667, 0.6667, 0.2522], ["H", 0.8333, 0.0, 0.2522], ["H", 0.6667, 0.1667, 0.2522], ["H", 0.8333, 0.5, 0.2522], ["H", 0.0, 0.8333, 0.2522], ["H", 0.0, 0.3333, 0.2522], ["O", 0.5078, 0.4973, 0.9662], ["Si", 0.4714, 0.215, 0.9453], ["O", 0.7326, 0.6853, 0.7596], ["O", 0.5116, 0.4182, 0.754], ["O", 0.1464, 0.2781, 0.6245], ["O", 0.1398, 0.1572, 0.8002], ["O", 0.5281, 0.573, 0.8012], ["O", 0.6708, 0.8642, 0.9642], ["O", 0.8706, 0.4876, 0.8317], ["O", 0.4923, 0.6331, 0.8569], ["O", 0.467, 0.655, 0.7532], ["O", 0.6206, 0.2911, 0.9647], ["Si", 0.0294, 0.5523, 0.8438], ["Si", 0.0721, 0.6438, 0.9068], ["O", 0.1587, 0.0419, 0.9226], ["O", 0.5681, 0.199, 0.8375], ["O", 0.3152, 0.3859, 0.8323], ["O", 0.9106, 0.5871, 0.9194], ["Al", 0.9, 0.7914, 0.6438], ["Si", 0.4842, 0.5129, 0.8348], ["O", 0.1701, 0.1499, 0.7441], ["Si", 0.5691, 0.0682, 0.7465], ["O", 0.8468, 0.6597, 0.619], ["Si", 0.6281, 0.2168, 0.6908], ["O", 0.5251, 0.9976, 0.9672], ["O", 0.0286, 0.8077, 0.6681], ["Si", 0.4039, 0.1209, 0.8271], ["Si", 0.9516, 0.2458, 0.8455], ["Al", 0.4344, 0.6081, 0.6964], ["O", 0.9585, 0.3967, 0.7671], ["Si", 0.0375, 0.553, 0.7507], ["O", 0.1602, 0.6714, 0.8236], ["Si", 0.3808, 0.7384, 0.7658], ["O", 0.4074, 0.7615, 0.7996], ["O", 0.3113, 0.669, 0.6208], ["O", 0.7063, 0.1366, 0.7677], ["O", 0.5511, 0.5521, 0.707], ["O", 0.6578, 0.5984, 0.9191], ["O", 0.7414, 0.7392, 0.6618], ["Si", 0.5243, 0.4005, 0.7171], ["O", 0.988, 0.0137, 0.9641], ["O", 0.1129, 0.0745, 0.6857], ["O", 0.2566, 0.5213, 0.7042], ["O", 0.6741, 0.0402, 0.919], ["Al", 0.6867, 0.3839, 0.8283], ["O", 0.6337, 0.3078, 0.6219], ["O", 0.1868, 0.8137, 0.9119], ["O", 0.6782, 0.8921, 0.8762], ["O", 0.0353, 0.3844, 0.6688], ["O", 0.4835, 0.7006, 0.6657], ["Si", 0.5016, 0.4821, 0.9316], ["Si", 0.5654, 0.5942, 0.7683], ["O", 0.8121, 0.15, 0.9666], ["Si", 0.9924, 0.9921, 0.9295], ["O", 0.6112, 0.0935, 0.713], ["O", 0.9855, 0.9104, 0.7723], ["Si", 0.3269, 0.8008, 0.8251], ["Si", 0.7791, 0.0433, 0.8933], ["O", 0.4919, 0.1662, 0.7516], ["O", 0.1726, 0.8137, 0.6209], ["O", 0.9107, 0.1113, 0.6641], ["Si", 0.1706, 0.6701, 0.6343], ["Si", 0.3213, 0.6183, 0.9274], ["O", 0.027, 0.5281, 0.6211], ["Si", 0.058, 0.0858, 0.7712], ["O", 0.1821, 0.8738, 0.9642], ["Si", 0.4939, 0.1616, 0.6345], ["O", 0.524, 0.548, 0.624], ["Si", 0.5991, 0.7004, 0.6436], ["Si", 0.0612, 0.8928, 0.6966], ["O", 0.6437, 0.3582, 0.7084], ["Si", 0.228, 0.1276, 0.7142], ["Si", 0.5063, 0.7717, 0.874], ["O", 0.4124, 0.8228, 0.8548], ["O", 0.4597, 0.8969, 0.7506], ["O", 0.9247, 0.0685, 0.9099], ["O", 0.9648, 0.6524, 0.7584], ["O", 0.8443, 0.217, 0.6221], ["O", 0.822, 0.6608, 0.9653], ["O", 0.2786, 0.1289, 0.8459], ["O", 0.4801, 0.3281, 0.9218], ["O", 0.3477, 0.1592, 0.6224], ["O", 0.4076, 0.0617, 0.9288], ["Si", 0.2012, 0.2135, 0.8324], ["O", 0.0548, 0.1755, 0.8495], ["O", 0.3695, 0.2742, 0.706], ["Si", 0.1192, 0.5215, 0.6896], ["O", 0.4984, 0.0216, 0.6215], ["O", 0.3599, 0.4899, 0.9228], ["O", 0.3416, 0.6668, 0.9614], ["O", 0.2169, 0.9677, 0.7141], ["O", 0.5959, 0.4641, 0.8436], ["O", 0.8279, 0.1731, 0.8702], ["Si", 0.5265, 0.2894, 0.7755], ["Si", 0.9061, 0.7643, 0.7531], ["O", 0.4402, 0.7443, 0.9063], ["O", 0.9982, 0.9733, 0.6245], ["O", 0.3399, 0.9543, 0.8172], ["O", 0.0065, 0.4876, 0.9643], ["O", 0.1597, 0.5615, 0.9157], ["O", 0.933, 0.8184, 0.7198], ["O", 0.7668, 0.2626, 0.672], ["O", 0.2107, 0.6454, 0.7581], ["O", 0.0488, 0.6358, 0.8731], ["O", 0.8787, 0.2186, 0.8134], ["Al", 0.0647, 0.1287, 0.6485], ["O", 0.9013, 0.8261, 0.9203], ["Si", 0.2352, 0.949, 0.9324], ["Si", 0.6703, 0.0112, 0.9527], ["Si", 0.8898, 0.2448, 0.6559], ["O", 0.0224, 0.527, 0.7161], ["O", 0.3394, 0.1839, 0.9675], ["O", 0.491, 0.1584, 0.669], ["O", 0.0566, 0.4173, 0.8495], ["Si", 0.8218, 0.6621, 0.9308], ["O", 0.6542, 0.8328, 0.6206], ["Si", 0.8736, 0.2291, 0.7789], ["O", 0.6784, 0.3829, 0.7898], ["O", 0.1732, 0.6623, 0.6687], ["O", 0.4003, 0.2113, 0.7982], ["O", 0.9428, 0.1381, 0.7648]]}, "definitions": "The barrier for holes is the channel's valence edge less the insulator's, and that for electrons is the insulator's conduction edge less the channel's. By our own rule, the glass's valence edge passes over one filled level for every 20 anions, which in oxides usually puts it 0.2 to 0.7 eV under the highest, and with nitrogen can put it further. Its conduction edge passes over up to as many empty levels that are spread over fewer than ten atoms.", "run_times": ["r²SCAN and HSE06 on the channel's crystal (8 atoms): 8 s on 16 vCPUs (Intel Xeon).", "melt, quench and vibrations of the glass with PET-MAD, 6 runs (118 atoms): 2,426 to 2,746 s each on 4 vCPUs (AMD EPYC).", "r²SCAN relaxation of the glass in the DFT code, 6 runs (118 atoms): 82 to 181 s each on 16 vCPUs (AMD EPYC, Intel Xeon).", "levels of the glass in the DFT code, once with HSE06 and twice with dielectric-dependent PBE0, 6 runs (118 atoms): 219 to 574 s each on 16 vCPUs (AMD EPYC, Intel Xeon).", "melt and quench of the insulator on the channel with PET-MAD, 10 runs (289 atoms): 1,073 to 1,762 s each on 16 vCPUs (AMD EPYC).", "r²SCAN relaxation of the stack in the DFT code, 10 runs (385 atoms): 147 to 280 s each on 16 vCPUs (AMD EPYC)."]}